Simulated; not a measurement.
{"formula": "Rb2WBr6", "space_group": "C2/m", "property": "surface energy and band edges", "of": {"face": "(0 0 1)", "termination": "RbBr3, with W at 1.49 Å beneath it as cut"}, "method": {"name": "r²SCAN+U+rVV10 (U = 3 eV on W) on a slab, with HSE06 for the band edges that are marked so", "program": "dft", "known_error": "Magnets with a gap are untested, and on ten faces of other crystals ionisation energies were on average 0.8 eV too low in r²SCAN and 0.4 eV off in HSE06, and up to 1.7 and 1.1 too low. No slab in those tests had a U."}, "notes": ["The slab was started in the crystal's magnetic order, and no other was tried at the face.", "The moments are sizes, for each element's outermost atoms, however deep those lie. Each is within a sphere whose radius is about 0.4 of its atom's shortest bond, so a change in that bond at the face changes the value by that alone.", "The cut breaks 12.7 Rb–Br (3.69 to 3.72 Å) bonds per nm², for the two new faces together.", "In the slab's middle, the orbitals that have a U started from the crystal's own filling. Near its faces they went on from a thinner slab's, which had started from that too. The free atoms were slightly shaken. The outer ions' other fillings weren't searched, and one may lie lower.", "The slab is bare and stoichiometric. A learned potential (PET-OMat) chose its cut and starting positions, from which r²SCAN+U+rVV10 relaxed it, with its middle held. A reconstruction may have been missed.", "The values leave out spin–orbit coupling.", "The remaining notes are on the crystal's structure and ground state.", "The magnetic orders were compared without spin–orbit coupling, which is strong on W, and can change which is lowest.", "r²SCAN+U+rVV10 can choose the wrong magnetic order, or give one to a crystal that really has none.", "With a U, an order of the d orbitals can distort a crystal far more than it really does."], "caution": "Some of these results are doubtful; see the notes after them.", "values": {"surface_energy_J_per_m2": 0.16, "ionisation_energy_eV": 6.03, "electron_affinity_eV": 4.57, "ionisation_energy_hse06_eV": 5.72, "electron_affinity_hse06_eV": 4.54, "gap_at_face_eV": 1.46, "tensile_surface_stress_averaged_over_directions_N_per_m": 0.0, "outer_atoms_move_out_from_slab_middle_A": {"Br": 0.02, "Rb": -0.25}, "moment_within_spheres_of_topmost_atoms_μB": {"W": 1.39}, "their_moment_within_spheres_in_the_crystal_μB": {"W": 1.39}}, "structure": {"cell": {"a": 12.842, "b": 7.371, "c": 7.375, "beta": 124.73}, "sites": [["Rb", "4i", 0.2499, 0, 0.7493], ["W", "2a", 0, 0, 0], ["Br", "4i", 0.2426, 0, 0.2425], ["Br", "8j", 0.0002, 0.2444, 0.7558]], "relaxed_in": "r²SCAN+U+rVV10 (U = 3 eV on W)", "starting_structure": "a measured one from the Crystallography Open Database", "slab": {"atoms": 54, "thickness_A": 18.2, "surface_cell": {"a": 7.37, "b": 12.84, "gamma": 90.0}}}, "ground_state": {"method": "r²SCAN+U+rVV10", "program": "dft", "energy_above_hull_meV_per_atom": 0, "magnetic_order": "antiferromagnetic"}, "notes_on_the_results": {"notes": ["In HSE06 the crystal and the slab may have their open shells in different states, so its band edges are less sure.", "The remaining notes are on the crystal's structure and ground state.", "The crystal's structure is within 0.1 Å of space group Fm-3m.", "The crystal's relaxation began in space group Fm-3m with 9 atoms in the primitive cell, and didn't keep that symmetry.", "The gap in r²SCAN+U+rVV10 may be too narrow, but a U on Mo or W can also open a gap in a crystal that is really a metal."]}, "run_times": {"this_property": ["The learned potential PET-OMat, first guess at the structure, which DFT may not use (18 atoms): 14 s on 4 vCPUs (Intel Xeon).", "The learned potential PET-OMat, screening and relaxations of candidate slabs, 3 runs (at most 96 atoms): from 96 s to 2.8 min (both of those: 1 face) on 16 vCPUs, summing to 7.0 min.", "r²SCAN+U+rVV10 relaxation in a fixed cell, 9 runs (spin-polarised): from 31 s (18 atoms, 24 k-points, 4 steps) to 6.8 min (36 atoms, 6 k-points, cell with vacuum, 5 steps) on 16 vCPUs (Intel Xeon), summing to 24 min.", "r²SCAN+U+rVV10 single point, 12 runs (spin-polarised): from 6 s (18 atoms, 24 k-points) to 2.2 min (54 atoms, 6 k-points, cell with vacuum) on 16 vCPUs, summing to 12 min.", "r²SCAN+U+rVV10 single point with band energies, 4 runs (spin-polarised): from 9 s (18 atoms, 18 k-points, bands at 1 k-point) to 5.3 min (54 atoms, 6 k-points, bands at 17 k-points, cell with vacuum) on 16 vCPUs, summing to 9.3 min.", "HSE06 single point with band energies, 2 runs (18 atoms, 18 k-points, bands at 2 k-points, spin-polarised): 47 to 69 s each on 32 vCPUs (Intel Xeon).", "PBEsol+U single point, 2 runs (18 atoms, 4 k-points, spin-polarised): 10 to 11 s each on 4 vCPUs (AMD EPYC).", "PBEsol+U search for the lowest filling of the orbitals (18 atoms, 4 k-points, spin-polarised, light settings): 70 s on 4 vCPUs (AMD EPYC).", "HSE06 single point, 3 runs (36 atoms, 2 k-points, spin-polarised, cell with vacuum): 33 to 43 min each on 16 vCPUs (Intel Xeon), summing to 1.8 h.", "Together these used 44 vCPU-hours.", "These runs were for 3 cuts of its faces together."]}}